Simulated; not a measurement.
{"series": "Ions by the loss of OH from MH2(OH), in the gas", "what_changes": "the central atom, M", "about": "These values are gathered from the members' own records, and the series may have further members that aren't given here. A pair of members is compared in the methods that have both. The methods disagree on it if two put it in opposite orders, each by more than any stated margin, and it's otherwise too close to tell if one is within that margin. Signs are counted likewise. A percentage is null where the mean size is within the margin. Agreement between methods doesn't show that they're right.", "quantities": [{"quantity": "the threshold at 0 K of dissociative attachment, with the electron on what is lost, in eV", "methods_and_checks": ["A threshold is the least energy that an electron has to bring for the parts at rest, with no barrier or resonance calculated, and a negative one means that the step gives out energy. Single points in PySCF, in a triple-zeta basis with diffuse functions (quadruple zeta for CCSD(T)), on ωB97X-D3(BJ) structures, with a shared spin–orbit shift and, unless the value is vertical, zero-point energy. A member may never have been made. Each ion has the lowest form that any start reached. Other isomers weren't searched for, and may lie lower. Thresholds of attachment aren't checked against measurements."], "members": [{"member": "e⁻ + ScH2(OH) → ScH2 + OH⁻", "ωB97M-V": 3.85, "PBE0-D3(BJ)": 3.85, "r²SCAN-D4": 3.88, "B2GP-PLYP-D3(BJ)": 3.94, "CCSD(T)": 4.07}, {"member": "e⁻ + YH2(OH) → YH2 + OH⁻", "ωB97M-V": 3.96, "PBE0-D3(BJ)": 3.85, "r²SCAN-D4": 3.84, "B2GP-PLYP-D3(BJ)": 3.9, "CCSD(T)": 3.94}, {"member": "e⁻ + LaH2(OH) → LaH2 + OH⁻", "ωB97M-V": 3.82, "PBE0-D3(BJ)": 3.68, "r²SCAN-D4": 3.65, "B2GP-PLYP-D3(BJ)": 3.68, "CCSD(T)": 3.7}, {"member": "e⁻ + BH2(OH) → BH2 + OH⁻", "ωB97M-V": 4.82, "PBE0-D3(BJ)": 4.76, "r²SCAN-D4": 4.64, "B2GP-PLYP-D3(BJ)": 4.67, "CCSD(T)": 4.69}, {"member": "e⁻ + AlH2(OH) → AlH2 + OH⁻", "ωB97M-V": 3.88, "PBE0-D3(BJ)": 3.72, "r²SCAN-D4": 3.73, "B2GP-PLYP-D3(BJ)": 3.79, "CCSD(T)": 3.8}, {"member": "e⁻ + GaH2(OH) → GaH2 + OH⁻", "ωB97M-V": 2.85, "PBE0-D3(BJ)": 2.86, "r²SCAN-D4": 2.86, "B2GP-PLYP-D3(BJ)": 2.89, "CCSD(T)": 2.89}, {"member": "e⁻ + InH2(OH) → InH2 + OH⁻", "ωB97M-V": 2.22, "PBE0-D3(BJ)": 2.2, "r²SCAN-D4": 2.19, "B2GP-PLYP-D3(BJ)": 2.2, "CCSD(T)": 2.21}, {"member": "e⁻ + SiH2(OH) → SiH2 + OH⁻", "ωB97M-V": 2.41, "PBE0-D3(BJ)": 2.74, "r²SCAN-D4": 2.86, "B2GP-PLYP-D3(BJ)": 2.56, "CCSD(T)": 2.44}, {"member": "e⁻ + GeH2(OH) → GeH2 + OH⁻", "ωB97M-V": 1.37, "PBE0-D3(BJ)": 1.59, "r²SCAN-D4": 1.68, "B2GP-PLYP-D3(BJ)": 1.45, "CCSD(T)": 1.37}, {"member": "e⁻ + SnH2(OH) → SnH2 + OH⁻", "ωB97M-V": 1.02, "PBE0-D3(BJ)": 1.14, "r²SCAN-D4": 1.24, "B2GP-PLYP-D3(BJ)": 0.97, "CCSD(T)": 0.95}, {"member": "e⁻ + PH2(OH) → PH2 + OH⁻", "ωB97M-V": 2.11, "PBE0-D3(BJ)": 2.07, "r²SCAN-D4": 1.96, "B2GP-PLYP-D3(BJ)": 1.97, "CCSD(T)": 1.97}, {"member": "e⁻ + AsH2(OH) → AsH2 + OH⁻", "ωB97M-V": 1.54, "PBE0-D3(BJ)": 1.58, "r²SCAN-D4": 1.51, "B2GP-PLYP-D3(BJ)": 1.49, "CCSD(T)": 1.49}], "agreement": {"margin": 0.05, "all methods": {"on_each_member's_sign": {"agree": 12, "disagree": 0}, "on_each_pair's_order": {"agree": 60, "disagree": 2, "too_close_to_tell": 4}}, "PBE0-D3(BJ) against ωB97M-V": {"on_each_member's_sign": {"agree": 12, "disagree": 0}, "on_each_pair's_order": {"agree": 61, "disagree": 0, "too_close_to_tell": 5}, "mean_difference": 0.0158, "mean_absolute_difference_as_percent_of_the_mean_size": 3.7, "mean_absolute_difference_in_changes_between_members_as_percent_of_their_mean_size": 11.4}, "r²SCAN-D4 against ωB97M-V": {"on_each_member's_sign": {"agree": 12, "disagree": 0}, "on_each_pair's_order": {"agree": 61, "disagree": 1, "too_close_to_tell": 4}, "mean_difference": 0.0158, "mean_absolute_difference_as_percent_of_the_mean_size": 5.5, "mean_absolute_difference_in_changes_between_members_as_percent_of_their_mean_size": 15.9}, "B2GP-PLYP-D3(BJ) against ωB97M-V": {"on_each_member's_sign": {"agree": 12, "disagree": 0}, "on_each_pair's_order": {"agree": 62, "disagree": 0, "too_close_to_tell": 4}, "mean_difference": -0.0283, "mean_absolute_difference_as_percent_of_the_mean_size": 3.1, "mean_absolute_difference_in_changes_between_members_as_percent_of_their_mean_size": 8.0}, "CCSD(T) against ωB97M-V": {"on_each_member's_sign": {"agree": 12, "disagree": 0}, "on_each_pair's_order": {"agree": 63, "disagree": 1, "too_close_to_tell": 2}, "mean_difference": -0.0275, "mean_absolute_difference_as_percent_of_the_mean_size": 2.7, "mean_absolute_difference_in_changes_between_members_as_percent_of_their_mean_size": 7.5}}}, {"quantity": "the threshold at 0 K of dissociative ionisation, in eV", "methods_and_checks": ["A threshold is the least energy that an electron has to bring for the parts at rest, with no barrier or resonance calculated, and a negative one means that the step gives out energy. Single points in PySCF, in a triple-zeta basis with diffuse functions (quadruple zeta for CCSD(T)), on ωB97X-D3(BJ) structures, with a shared spin–orbit shift and, unless the value is vertical, zero-point energy. A member may never have been made. Each ion has the lowest form that any start reached. Other isomers weren't searched for, and may lie lower. The check that follows covers only the members that are marked as within it. On 16 measured thresholds of dissociative ionisation (of halomethanes, three hydrides and three carbonyls), ωB97M-V is off by a mean of 0.25 eV (2.1%), which passes the limit of 3% that was set beforehand, as do its trends."], "members": [{"member": "e⁻ + ScH2(OH) → ScH2⁺ + OH + 2 e⁻", "note": "The methods disagree on the spin of ScH2⁺: the triplet is lower in PBE0-D3(BJ), by up to 0.02 eV. The relaxed ScH2⁺ is taken as the singlet in every method.", "ωB97M-V": 12.25, "PBE0-D3(BJ)": 12.17, "r²SCAN-D4": 12.22, "B2GP-PLYP-D3(BJ)": 12.42, "CCSD(T)": 12.55}, {"member": "e⁻ + YH2(OH) → YH2⁺ + OH + 2 e⁻", "ωB97M-V": 11.81, "PBE0-D3(BJ)": 11.65, "r²SCAN-D4": 11.68, "B2GP-PLYP-D3(BJ)": 11.83, "CCSD(T)": 11.92}, {"member": "e⁻ + BH2(OH) → BH2⁺ + OH + 2 e⁻", "ωB97M-V": 14.68, "PBE0-D3(BJ)": 14.77, "r²SCAN-D4": 14.8, "B2GP-PLYP-D3(BJ)": 14.62, "CCSD(T)": 14.69}, {"member": "e⁻ + AlH2(OH) → AlH2⁺ + OH + 2 e⁻", "ωB97M-V": 12.55, "PBE0-D3(BJ)": 12.51, "r²SCAN-D4": 12.62, "B2GP-PLYP-D3(BJ)": 12.58, "CCSD(T)": 12.68}, {"member": "e⁻ + GaH2(OH) → GaH2⁺ + OH + 2 e⁻", "ωB97M-V": 11.52, "PBE0-D3(BJ)": 11.48, "r²SCAN-D4": 11.63, "B2GP-PLYP-D3(BJ)": 11.57, "CCSD(T)": 11.67}, {"member": "e⁻ + InH2(OH) → InH2⁺ + OH + 2 e⁻", "ωB97M-V": 10.59, "PBE0-D3(BJ)": 10.49, "r²SCAN-D4": 10.61, "B2GP-PLYP-D3(BJ)": 10.58, "CCSD(T)": 10.67}, {"member": "e⁻ + SiH2(OH) → SiH2⁺ + OH + 2 e⁻", "ωB97M-V": 13.17, "PBE0-D3(BJ)": 13.25, "r²SCAN-D4": 13.34, "B2GP-PLYP-D3(BJ)": 13.2, "CCSD(T)": 13.33}, {"member": "e⁻ + GeH2(OH) → GeH2⁺ (as loosely held pieces) + OH + 2 e⁻", "note": "GeH2⁺ has 2 stretched or broken Ge–H bonds (2.19 Å) and 1 new H–H contact at a bonding distance (0.77 Å). Without the long bonds, its pieces are Ge (Hirshfeld charge +0.82) and H2 (Hirshfeld charge +0.18). So this value isn't comparable with an intact ion's.", "ωB97M-V": 11.81, "PBE0-D3(BJ)": 11.96, "r²SCAN-D4": 12.19, "B2GP-PLYP-D3(BJ)": 11.93, "CCSD(T)": 12.04}, {"member": "e⁻ + SnH2(OH) → SnH2⁺ (as loosely held pieces) + OH + 2 e⁻", "note": "SnH2⁺ has 2 stretched or broken Sn–H bonds (2.47 Å) and 1 new H–H contact at a bonding distance (0.76 Å). Without the long bonds, its pieces are Sn (Hirshfeld charge +0.86) and H2 (Hirshfeld charge +0.14). So this value isn't comparable with an intact ion's.", "ωB97M-V": 10.44, "PBE0-D3(BJ)": 10.47, "r²SCAN-D4": 10.67, "B2GP-PLYP-D3(BJ)": 10.33, "CCSD(T)": 10.48}, {"member": "e⁻ + PH2(OH) → PH2⁺ + OH + 2 e⁻", "ωB97M-V": 13.5, "PBE0-D3(BJ)": 13.64, "r²SCAN-D4": 13.73, "B2GP-PLYP-D3(BJ)": 13.5, "CCSD(T)": 13.54}, {"member": "e⁻ + AsH2(OH) → AsH2⁺ + OH + 2 e⁻", "ωB97M-V": 12.55, "PBE0-D3(BJ)": 12.65, "r²SCAN-D4": 12.79, "B2GP-PLYP-D3(BJ)": 12.58, "CCSD(T)": 12.62}], "agreement": {"margin": 0.05, "all methods": {"on_each_member's_sign": {"agree": 11, "disagree": 0}, "on_each_pair's_order": {"agree": 50, "disagree": 2, "too_close_to_tell": 3}}, "PBE0-D3(BJ) against ωB97M-V": {"on_each_member's_sign": {"agree": 11, "disagree": 0}, "on_each_pair's_order": {"agree": 52, "disagree": 0, "too_close_to_tell": 3}, "mean_difference": 0.0155, "mean_absolute_difference_as_percent_of_the_mean_size": 0.7, "mean_absolute_difference_in_changes_between_members_as_percent_of_their_mean_size": 8.6}, "r²SCAN-D4 against ωB97M-V": {"on_each_member's_sign": {"agree": 11, "disagree": 0}, "on_each_pair's_order": {"agree": 50, "disagree": 1, "too_close_to_tell": 4}, "mean_difference": 0.128, "mean_absolute_difference_as_percent_of_the_mean_size": 1.3, "mean_absolute_difference_in_changes_between_members_as_percent_of_their_mean_size": 11.6}, "B2GP-PLYP-D3(BJ) against ωB97M-V": {"on_each_member's_sign": {"agree": 11, "disagree": 0}, "on_each_pair's_order": {"agree": 53, "disagree": 0, "too_close_to_tell": 2}, "mean_difference": 0.0245, "mean_absolute_difference_as_percent_of_the_mean_size": 0.5, "mean_absolute_difference_in_changes_between_members_as_percent_of_their_mean_size": 5.9}, "CCSD(T) against ωB97M-V": {"on_each_member's_sign": {"agree": 11, "disagree": 0}, "on_each_pair's_order": {"agree": 53, "disagree": 0, "too_close_to_tell": 2}, "mean_difference": 0.12, "mean_absolute_difference_as_percent_of_the_mean_size": 1.0, "mean_absolute_difference_in_changes_between_members_as_percent_of_their_mean_size": 6.9}}}, {"quantity": "the threshold at 0 K of dissociative attachment, with the electron on what remains, in eV", "methods_and_checks": ["A threshold is the least energy that an electron has to bring for the parts at rest, with no barrier or resonance calculated, and a negative one means that the step gives out energy. Single points in PySCF, in a triple-zeta basis with diffuse functions (quadruple zeta for CCSD(T)), on ωB97X-D3(BJ) structures, with a shared spin–orbit shift and, unless the value is vertical, zero-point energy. A member may never have been made. Each ion has the lowest form that any start reached. Other isomers weren't searched for, and may lie lower. Thresholds of attachment aren't checked against measurements."], "members": [{"member": "e⁻ + ScH2(OH) → ScH2⁻ + OH", "note": "In ωB97M-V, ScH2⁻ is a mixture of spins (⟨S²⟩ is 0.46, against 0.00 for a pure singlet), and no energy is corrected for that.", "ωB97M-V": 4.91, "PBE0-D3(BJ)": 4.66, "r²SCAN-D4": 4.66, "B2GP-PLYP-D3(BJ)": 5.04, "CCSD(T)": 5.01}, {"member": "e⁻ + YH2(OH) → YH2⁻ + OH", "note": "In the reference determinant of CCSD(T), YH2⁻ is a mixture of spins (⟨S²⟩ is 0.41, against 0.00 for a pure singlet), which makes CCSD(T) less sure.", "ωB97M-V": 4.85, "PBE0-D3(BJ)": 4.66, "r²SCAN-D4": 4.58, "B2GP-PLYP-D3(BJ)": 4.81, "CCSD(T)": 4.68}, {"member": "e⁻ + BH2(OH) → BH2⁻ + OH", "note": "The singlet of BH2⁻ lies too close to its triplet to be sure of its spin.", "ωB97M-V": 6.25, "PBE0-D3(BJ)": 5.94, "r²SCAN-D4": 5.77, "B2GP-PLYP-D3(BJ)": 6.27, "CCSD(T)": 6.21}, {"member": "e⁻ + AlH2(OH) → AlH2⁻ + OH", "ωB97M-V": 4.48, "PBE0-D3(BJ)": 4.3, "r²SCAN-D4": 4.41, "B2GP-PLYP-D3(BJ)": 4.6, "CCSD(T)": 4.47}, {"member": "e⁻ + GaH2(OH) → GaH2⁻ + OH", "ωB97M-V": 3.38, "PBE0-D3(BJ)": 3.32, "r²SCAN-D4": 3.37, "B2GP-PLYP-D3(BJ)": 3.55, "CCSD(T)": 3.48}, {"member": "e⁻ + InH2(OH) → InH2⁻ + OH", "ωB97M-V": 2.57, "PBE0-D3(BJ)": 2.46, "r²SCAN-D4": 2.5, "B2GP-PLYP-D3(BJ)": 2.61, "CCSD(T)": 2.58}, {"member": "e⁻ + SiH2(OH) → SiH2⁻ + OH", "ωB97M-V": 3.14, "PBE0-D3(BJ)": 3.07, "r²SCAN-D4": 3.09, "B2GP-PLYP-D3(BJ)": 3.28, "CCSD(T)": 3.16}, {"member": "e⁻ + GeH2(OH) → GeH2⁻ + OH", "ωB97M-V": 2.06, "PBE0-D3(BJ)": 2.0, "r²SCAN-D4": 2.0, "B2GP-PLYP-D3(BJ)": 2.17, "CCSD(T)": 2.09}, {"member": "e⁻ + SnH2(OH) → SnH2⁻ + OH", "ωB97M-V": 1.58, "PBE0-D3(BJ)": 1.48, "r²SCAN-D4": 1.5, "B2GP-PLYP-D3(BJ)": 1.6, "CCSD(T)": 1.56}, {"member": "e⁻ + PH2(OH) → PH2⁻ + OH", "ωB97M-V": 2.59, "PBE0-D3(BJ)": 2.5, "r²SCAN-D4": 2.45, "B2GP-PLYP-D3(BJ)": 2.6, "CCSD(T)": 2.53}, {"member": "e⁻ + AsH2(OH) → AsH2⁻ + OH", "ωB97M-V": 2.05, "PBE0-D3(BJ)": 2.0, "r²SCAN-D4": 1.96, "B2GP-PLYP-D3(BJ)": 2.1, "CCSD(T)": 2.05}], "agreement": {"margin": 0.05, "all methods": {"on_each_member's_sign": {"agree": 11, "disagree": 0}, "on_each_pair's_order": {"agree": 52, "disagree": 0, "too_close_to_tell": 3}}, "PBE0-D3(BJ) against ωB97M-V": {"on_each_member's_sign": {"agree": 11, "disagree": 0}, "on_each_pair's_order": {"agree": 52, "disagree": 0, "too_close_to_tell": 3}, "mean_difference": -0.134, "mean_absolute_difference_as_percent_of_the_mean_size": 3.9, "mean_absolute_difference_in_changes_between_members_as_percent_of_their_mean_size": 5.6}, "r²SCAN-D4 against ωB97M-V": {"on_each_member's_sign": {"agree": 11, "disagree": 0}, "on_each_pair's_order": {"agree": 53, "disagree": 0, "too_close_to_tell": 2}, "mean_difference": -0.143, "mean_absolute_difference_as_percent_of_the_mean_size": 4.1, "mean_absolute_difference_in_changes_between_members_as_percent_of_their_mean_size": 8.3}, "B2GP-PLYP-D3(BJ) against ωB97M-V": {"on_each_member's_sign": {"agree": 11, "disagree": 0}, "on_each_pair's_order": {"agree": 53, "disagree": 0, "too_close_to_tell": 2}, "mean_difference": 0.07, "mean_absolute_difference_as_percent_of_the_mean_size": 2.2, "mean_absolute_difference_in_changes_between_members_as_percent_of_their_mean_size": 4.5}, "CCSD(T) against ωB97M-V": {"on_each_member's_sign": {"agree": 11, "disagree": 0}, "on_each_pair's_order": {"agree": 53, "disagree": 0, "too_close_to_tell": 2}, "mean_difference": -0.00364, "mean_absolute_difference_as_percent_of_the_mean_size": 1.5, "mean_absolute_difference_in_changes_between_members_as_percent_of_their_mean_size": 4.8}}}]}